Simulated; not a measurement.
{"formula": "CsHg(NO3)Cl2", "space_group": "P6_3/mmc", "property": "lattice thermal conductivity", "of": {"temperature_K": 300}, "method": {"name": "harmonic phonons by finite displacements in r²SCAN", "program": "Our DFT code for the forces and phonopy 4.13 for the interpolation, with our own scripts for the force constants and sums", "known_error": "In our tests of r²SCAN, 11 of 136 crystals with a measured structure had an imaginary mode, and in 7 crystals whose lowest mode was at 20i to 73i cm⁻¹, VASP's lay within 9 cm⁻¹ of it."}, "notes": ["The values leave out spin–orbit coupling.", "The remaining notes are on the crystal's structure and ground state.", "The gap in r²SCAN is typically 20 to 30% too narrow, by our tests."], "values": {"conductivity_W_per_m_K": null}, "structure": {"cell": {"a": 5.934, "c": 11.501}, "sites": [["Cs", "2a", 0, 0, 0], ["Hg", "2c", "1/3", "2/3", 0.25], ["N", "2d", "1/3", "2/3", 0.75], ["Cl", "4f", "1/3", "2/3", 0.0494], ["O", "6h", 0.7889, 0.5778, 0.25]], "relaxed_in": "r²SCAN", "starting_structure": "a calculated one from the Open Quantum Materials Database"}, "ground_state": {"method": "r²SCAN", "program": "our DFT code", "energy_above_hull_meV_per_atom": 0, "magnetic_order": "none"}, "notes_on_the_results": {"notes": ["No conductivity was calculated, since the Boltzmann equation needs every phonon to be real.", "There are imaginary modes at 2 of the 4 wavevectors that were calculated. The lowest calculated mode is 11i cm⁻¹ at M. It has 82% of its kinetic energy on Cs and 16% on Hg, and moves the atoms mostly along c. Cs moves furthest. So the crystal would probably distort at 0 K, unless zero-point motion prevents it. Heat can make such a structure stable, which harmonic phonons can't show."]}, "run_times": {"this_property": ["Our DFT code, r²SCAN single point (16 atoms, 144 k-points): 18 s on 4 vCPUs (AMD EPYC).", "Our DFT code, r²SCAN single point, 31 runs: from 15 s (16 atoms, 144 k-points) to 44 s (32 atoms, 72 k-points) on 16 vCPUs (AMD EPYC), summing to 15 min.", "Our DFT code, r²SCAN DFPT permittivity and Born charges with their ground state (16 atoms, 32 k-points, further k-points of its own for the field's response): 15 s on 16 vCPUs (AMD EPYC).", "phonopy, phonon spectrum and thermal properties from given force constants (16 atoms): 6 s on 4 vCPUs (Intel Xeon).", "phonopy, phonon density of states from given force constants (16 atoms): 2 s on 4 vCPUs (Intel Xeon).", "Together these used 4.0 vCPU-hours."]}}